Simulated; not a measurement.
{"formula": "ZnAl2Te2Se2", "space_group": "P1", "property": "lattice thermal conductivity", "of": {"temperature_K": 300}, "method": {"name": "the phonons' Boltzmann equation with three-phonon, four-phonon and isotope scattering, and wave-like tunnelling between branches, on forces from r²SCAN+rVV10", "program": "The DFT code, phono3py 4.13 and FourPhonon 1.3, with our own scripts for the force constants", "known_error": "In our test of r²SCAN near 300 K on 44 crystals that are bonded in three dimensions, it lay typically 13% above single crystals' measured values and 50% above polycrystals', and one in ten was off by a factor of 2."}, "notes": ["Te and Se are ordered here on sites with like surroundings, over which a real sample may mix them at random. The conductivity is the ordered model's. Scattering by disorder is left out, so the disordered alloy's may be several times lower, above all where it mixes unlike masses.", "The conductivity is a mean over directions, for the perfect lattice as it is at 0 K, whether or not that survives to this temperature.", "The force constants were fitted to the forces in 296 randomly displaced supercells, with Born charges found by perturbation theory with r²SCAN.", "The strongest bonds set the cubic forces' share, which says little of a loosely held atom.", "The carriers' medians are weighted by the heat that each mode carries, and that of the free path needn't be the product of the other two. These medians follow whichever modes still carry the heat, so more scattering can raise them.", "Branches are counted from the lowest at each wavevector.", "The phonons' mesh has 1,859 wavevectors, and a listed mode's share of the heat is that of all its equivalent wavevectors together. The modes nearest Γ also stand for the longer waves that the mesh misses, so their shares, and those of the lowest frequencies, depend on the mesh.", "The grains' walls are taken to scatter every phonon. The values by axis within one grain include tunnelling.", "An element's sites are numbered in the order in which the structure lists them.", "Wavevectors q are in the reciprocal axes of the conventional cell.", "The values leave out spin–orbit coupling.", "The remaining notes are on the crystal's structure and ground state.", "The gap in r²SCAN+rVV10 is typically 20 to 30% too narrow, by our tests.", "With spin–orbit coupling a gap in r²SCAN+rVV10 is usually too narrow, so it needn't be nearer the real one than the gap without."], "structure": {"cell": {"a": 5.733, "b": 5.808, "c": 6.93, "alpha": 113.56, "beta": 114.03, "gamma": 90.07}, "sites": [["Zn", "1a", 0, 0, 0], ["Al", "1a", 0.502, 0.4652, 0.0053], ["Al", "1a", 0.726, 0.2356, 0.5032], ["Te", "1a", 0.1307, 0.6093, 0.7305], ["Te", "1a", 0.8967, 0.8536, 0.275], ["Se", "1a", 0.3724, 0.3689, 0.259], ["Se", "1a", 0.6094, 0.1067, 0.7481]], "relaxed_in": "r²SCAN+rVV10", "starting_structure": "a calculated one from the Open Quantum Materials Database"}, "values": {"conductivity_W_per_m_K": 7.5, "conductivity_by_axis_W_per_m_K": {"a": 6.7, "b": 7.3, "c": 8.3}, "principal_conductivities_W_per_m_K": [6.7, 7.1, 8.7], "isotopically_pure_conductivity_W_per_m_K": 7.8, "conductivity_in_100_nm_grains_W_per_m_K": 3.7, "conductivity_by_axis_within_one_100_nm_grain_W_per_m_K": {"a": 3.4, "b": 3.6, "c": 4.1}, "frequency_below_which_heat_is_carried_in_100_nm_grains_cm-1": {"50%": 48, "90%": 95}, "percent_of_heat_by_the_lowest_three_branches_in_100_nm_grains": 75, "lattice_thermal_diffusivity_mm2_per_s": 5.3, "isochoric_heat_capacity_MJ_per_m3_K": 1.42, "heat_carriers": {"median_free_path_nm": 110, "median_speed_km_per_s": 2.1, "median_lifetime_ps": 46, "percent_of_heat_capacity_that_carries_half_the_heat": 1.3}, "frequency_below_which_heat_is_carried_cm-1": {"50%": 38, "90%": 76}, "percent_of_heat_by_frequency_cm-1": {"0 to 10": 2, "10 to 20": 17, "20 to 30": 15, "30 to 40": 20, "40 to 50": 18, "50 to 60": 12, "60 to 70": 5, "70 to 80": 3, "80 to 90": 3, "90 to 100": 2, "over 100": 4}, "percent_of_heat_by_branch": {"1": 36, "2": 30, "3": 21, "4": 2, "5": 2, "6": 2, "7 to 21": 7}, "modes_that_carry_the_most_heat": [{"branch": 1, "at": "q = (0, 1/13, 0)", "equivalent_wavevectors": 2, "frequency_cm-1": 11, "speed_km_per_s": 2.8, "lifetime_ps": 350, "percent_of_heat": 1.5}, {"branch": 3, "at": "q = (0, 1/13, 0)", "equivalent_wavevectors": 2, "frequency_cm-1": 18, "speed_km_per_s": 3.7, "lifetime_ps": 170, "percent_of_heat": 1.3}, {"branch": 1, "at": "q = (1/13, 0, 0)", "equivalent_wavevectors": 2, "frequency_cm-1": 10, "speed_km_per_s": 2.7, "lifetime_ps": 320, "percent_of_heat": 1.3}, {"branch": 1, "at": "q = (1/13, 0, −1/11)", "equivalent_wavevectors": 2, "frequency_cm-1": 10, "speed_km_per_s": 2.1, "lifetime_ps": 420, "percent_of_heat": 1.1}, {"branch": 3, "at": "q = (1/13, 0, 0)", "equivalent_wavevectors": 2, "frequency_cm-1": 20, "speed_km_per_s": 4.0, "lifetime_ps": 120, "percent_of_heat": 1.1}, {"branch": 3, "at": "q = (0, 0, 1/11)", "equivalent_wavevectors": 2, "frequency_cm-1": 20, "speed_km_per_s": 3.9, "lifetime_ps": 130, "percent_of_heat": 1.1}, {"branch": 3, "at": "q = (1/13, 0, −1/11)", "equivalent_wavevectors": 2, "frequency_cm-1": 22, "speed_km_per_s": 4.0, "lifetime_ps": 110, "percent_of_heat": 1.0}, {"branch": 3, "at": "q = (0, 1/13, −1/11)", "equivalent_wavevectors": 2, "frequency_cm-1": 24, "speed_km_per_s": 4.4, "lifetime_ps": 76, "percent_of_heat": 0.9}], "heat_capacity_weighted_anharmonic_linewidth_percent_of_frequency": 0.76, "cubic_forces_at_classical_thermal_displacements_percent_of_harmonic": 18, "four_phonon_percent_of_heat_carrying_phonons_scattering": 7, "tunnelling_percent_of_conductivity": 0}, "ground_state": {"method": "r²SCAN+rVV10", "program": "dft", "energy_above_hull_meV_per_atom": 17, "magnetic_order": "none"}, "notes_on_the_results": {"notes": ["The direction of the lowest principal value lies 10° from a.", "The conductivity would be 9% higher without four-phonon scattering, and 1% lower in the relaxation-time approximation.", "Our own correction for the longest sound waves, which phono3py's mesh samples poorly, gives 10% of the conductivity.", "By the fitted force constants, the lowest optical mode at Γ is 72 cm⁻¹, with 54% of its kinetic energy on Te (29% on Te2 and 25% on Te1), 22% on Se (12% on Se2) and 20% on Zn; and the lowest mode of the waves that double the cell, at q = (0, 1/2, 1/2), is 46 cm⁻¹, with 59% of its kinetic energy on Te (31% on Te1 and 28% on Te2), 18% on Se and 14% on Zn. A mode can be low because its atoms are heavy, so these shares needn't show which atom is held most loosely.", "A separate calculation of its harmonic spectrum, by frozen waves, found no imaginary mode at its own wavevectors."]}, "run_times": {"this_property": ["Drawing of randomly displaced supercells: 2 s on 4 vCPUs (AMD EPYC).", "r²SCAN+rVV10 single point, 208 runs: from 7 s (28 atoms, 9 k-points) to 16 s (35 atoms, 2×2×2 k-mesh) on 16 vCPUs (AMD EPYC), summing to 36 min.", "r²SCAN+rVV10 single point, 92 runs: from 12 s (21 atoms, 9 k-points) to 26 s (28 atoms, 2×2×2 k-mesh) on 4 vCPUs (AMD EPYC), summing to 26 min.", "r²SCAN DFPT permittivity and Born charges with their ground state (7 atoms, 96 k-points, 180-point k-mesh for the density and further k-points of its own for the field's response): 61 s on 16 vCPUs (AMD EPYC).", "phono3py and FourPhonon, phonon Boltzmann transport with three-phonon scattering and randomly sampled four-phonon processes, after a fit of force constants to given forces (7 atoms, 1,859 three-phonon q-points): 14 min on 16 vCPUs (AMD EPYC).", "Together these used 15 vCPU-hours."]}}